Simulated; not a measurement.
{"formula": "PbCO3", "space_group": "Pnma", "property": "doping limits", "method": {"name": "r²SCAN supercells of the charged native defects, at one k-point, corrected for their size, and set against HSE06's band edges", "program": "VASP 6.6.1, with our DFT code for the band edges and the permittivity, and pydefect 0.10.1 for the correction", "known_error": "Where two crystals' limits differed by 0.75 eV or more, the one with the lower value had reached the higher measured carrier density in 26 of 26 p-type pairs, mostly against three oxides, and 36 of 47 n-type ones, and in wide gaps the limits can be too hopeful by 0.7 eV or more."}, "notes": ["The limits are from vacancies of Pb, C and O; the vacancy of a whole CO₃ ion; interstitial Pb, C and O; the antisites O on C, O on Pb, C on O and Pb on O. Net charges are in brackets, with any spin. With its electrons paired, each is taken at its usual charges, or, if it has none, at growing charges of both signs, up to one that is too great for it, and beyond 4 only as far as its ions' full charges lead. Unpaired electrons are tried where one of those states has a level for them. A listed state needn't be the defect's stable one anywhere in the gap, and at a high charge may include carriers that the host traps beside it. No molecular ion was calculated as an interstitial. The supercell has 80 atoms, and its images lie 10.5 Å apart. There, at one mean-value k-point, away from Γ, VASP relaxed 82 defect structures with PBEsol, and then, with r²SCAN, each defect's best at each charge that it held. A relaxation stops, often at its first step in the second functional, once it is predicted to gain under 4 meV more in the first or 8 meV in the second, and that gain is counted. One that runs out of steps may have up to 50 meV left. The size correction (after Kumagai and Oba) uses a static permittivity of 20 to 34 by axis.", "A limit is the Fermi level at which the first of these native defects costs nothing, and says nothing of whether a dopant dissolves or is shallow.", "The remaining notes are on the crystal's structure and ground state.", "The gap in r²SCAN is typically 20 to 30% too narrow, by our tests.", "With spin–orbit coupling a gap in r²SCAN is usually too narrow, so it needn't be nearer the real one than the gap without."], "structure": {"cell": {"a": 6.094, "b": 5.189, "c": 8.529}, "sites": [["Pb", "4c", 0.2459, 0.25, 0.0831], ["C", "4c", 0.0886, 0.25, 0.7397], ["O", "4c", 0.097, 0.25, 0.5888], ["O", "8d", 0.0906, 0.0351, 0.8155]], "relaxed_in": "r²SCAN", "starting_structure": "a calculated one from the Materials Project"}, "values": {"host_band_gap_eV": 4.63, "p_type_limit_above_valence_band_eV": 1.25, "n_type_limit_below_conduction_band_eV": null, "growth_for_these_limits": "the best for each doping"}, "ground_state": {"method": "r²SCAN", "program": "our DFT code", "energy_above_hull_meV_per_atom": 0, "magnetic_order": "none"}, "notes_on_the_results": {"notes": ["Aligned by the mean electrostatic potential, HSE06's valence-band top lies 0.52 eV below r²SCAN's, and its conduction-band bottom 0.30 eV above r²SCAN's, whose gap is 3.81 eV with the supercell's settings. These values leave out spin–orbit coupling, which narrows the ground state's gap by 0.27 eV. HSE06 can make a gap this wide too narrow, and both limits too hopeful. In our tests the limits were up to 0.7 eV too hopeful in main-group oxides and nitrides, and the gaps fell shortest in salts, while those of titanates and a tantalate were about right. The chemical potentials are bounded by the crystal's competing phases, calculated in our DFT code with r²SCAN at 0 K, and by O₂ at 1000 K and 1 bar, with free energies from CODATA and the NIST-JANAF tables. Any lower form of its own formula is ignored.", "p-type limit: 1.25 eV, counted from the valence-band top into the gap. With the Fermi level there, the CO₃ vacancy (2+) costs nothing. This is in the growth that favours p-type doping most, with chemical potentials, counted from the elements at 0 K, of −2.27 eV for Pb, −1.89 eV for C and −1.10 eV for O, in equilibrium with O₂ gas at 1000 K and 1 bar and solid CO₂ from the Materials Project.", "In that growth, with the Fermi level at the valence-band top, the formation energies, in the order in which the donors would pin it, are −2.49 eV for the CO₃ vacancy (2+), −1.72 eV for the O vacancy (2+), −2.27 eV for the CO₃ vacancy (3+, spin 1/2), −2.41 eV for Pb on O (4+), −2.17 eV for Pb on O (5+, spin 1/2), −1.26 eV for interstitial Pb (4+), −0.59 eV for interstitial Pb (2+), −0.44 eV for interstitial Pb (3+, spin 1/2), −0.25 eV for Pb on O (3+, spin 1/2), 1.73 eV for Pb on O (2+), 1.20 eV for the CO₃ vacancy (+, spin 1/2), 4.84 eV for C on O (3+, spin 1/2), 5.05 eV for O on C (2+), 5.56 eV for C on O (2+), 2.85 eV for interstitial Pb (+, spin 1/2), 5.02 eV for Pb on O (+, spin 1/2), 6.27 eV for O on C (+, spin 1/2) and 6.33 eV for C on O (+, spin 1/2). Where a defect costs more at a greater charge, by these energies it never takes that charge with the Fermi level in the gap. For interstitial C (4+), a lower form of interstitial Pb (4+), O on Pb (2+), a lower form of C on O (2+), C on O (4+) and C on O (6+) there is only a rough estimate from PBEsol, by which each would pin the Fermi level later. Around the CO₃ vacancy (2+), its 2 nearest C (at first 3.05 Å away) move by under 0.05 Å on average, and its 6 nearest Pb (at first 3.06 to 3.62 Å away) move about 0.15 Å outwards, counted from where the ion's middle was.", "n-type limit: not settled, since the atoms didn't settle around one form of interstitial O (2−) and O on Pb (4−) and the whole cell rearranged around O on C (6−), which might pin first. The structures that did settle put it at 1.11 eV or more, counted from the conduction-band bottom into the gap. With the Fermi level at that value, the Pb vacancy (2−) costs nothing. This is with chemical potentials, counted from the elements at 0 K, of −0.20 eV for Pb, 0.00 eV for C and −2.42 eV for O, in equilibrium with elemental C and solid Pb₂O(CO₃) from the Materials Project.", "In that growth, with the Fermi level at the conduction-band bottom, the formation energies, in the order in which the acceptors would pin it, are −2.21 eV for the Pb vacancy (2−), −4.27 eV for the C vacancy (4−), −1.56 eV for interstitial O (2−), −1.61 eV for the C vacancy (3−, spin 1/2), −1.03 eV for O on C (4−), 0.29 eV for C on O (2−), 1.28 eV for O on C (3−, spin 1/2), 2.56 eV for Pb on O (4−), 2.78 eV for Pb on O (3−, spin 1/2), 2.02 eV for O on Pb (2−), 2.66 eV for Pb on O (2−), 1.39 eV for interstitial O (−, spin 1/2), 3.37 eV for O on C (2−), 2.14 eV for C on O (−, spin 1/2), 3.80 eV for Pb on O (−, spin 1/2), 4.98 eV for O on Pb (−, spin 1/2) and 6.04 eV for O on C (−, spin 1/2). Where a defect costs more at a greater charge, by these energies it never takes that charge with the Fermi level in the gap. For a lower form of Pb on O (4−) there is only a rough estimate from PBEsol, by which it would pin the Fermi level later. Around the Pb vacancy (2−), its 9 nearest O (at first 2.59 to 2.77 Å away) move about 0.2 Å outwards, and its 3 nearest C (at first 3.09 Å away) move about 0.15 Å outwards.", "The O vacancy (3+), O on C (4+), O on C (3+) and O on Pb (4+) are left out, since each doesn't hold that charge here, and takes electrons from the valence band or from distant atoms. C on O (4−) and C on O (3−) are left out, since each doesn't hold that charge here, and gives electrons to the conduction band or to distant atoms. Whether a defect holds a charge was tested only in PBEsol or r²SCAN, so a state that is left out might be held with the Fermi level between r²SCAN's band edge and HSE06's. A hole or an electron in a wide orbital that is made of a band's own states is taken to move with that band's edge from r²SCAN to HSE06. The formation energies above include that change, which is 0.52 eV for the CO₃ vacancy (3+, spin 1/2), 0.52 eV for interstitial Pb (3+, spin 1/2), 0.52 eV for O on C (+, spin 1/2) and 0.52 eV for Pb on O (5+, spin 1/2).", "The remaining notes are on the crystal's structure and ground state.", "The crystal's relaxation began in space group P2_1/c with 20 atoms in the primitive cell, and ended within 0.03 Å of the higher symmetry of space group Pnma."]}, "run_times": {"this_property": ["Our DFT code, r²SCAN single point, 2 runs (20 atoms): 13 s (36 k-points) and 24 s (144 k-points) on 4 vCPUs (AMD EPYC).", "Our DFT code, HSE06 single point with band energies (20 atoms, 24 k-points, bands at 1 k-point): 44 s on 16 vCPUs (AMD EPYC).", "Our DFT code, r²SCAN single point with band energies (20 atoms, 90 k-points, bands at 4 k-points): 19 s on 4 vCPUs (AMD EPYC).", "Our DFT code, r²SCAN DFPT Γ-point phonons, permittivity and Born charges with their ground state (20 atoms, 36 k-points, further k-points of its own for the field's response): 36 s on 16 vCPUs (AMD EPYC).", "pydefect, finite-size charge corrections, 118 runs: 1 to 3 s each on 4 vCPUs, summing to 4.1 min.", "Our DFT code, r²SCAN DFPT permittivity and Born charges with their ground state (20 atoms, 36 k-points, further k-points of its own for the field's response): 16 s on 16 vCPUs (Intel Xeon).", "Our DFT code, RPA@r²SCAN dielectric matrix at one q-point with its ground state (20 atoms, 2 k-points, 1,125 empty bands, 150 eV screening cutoff): 30 s on 16 vCPUs (Intel Xeon).", "Our DFT code, DD-RSH-CAM single point (20 atoms, 24 k-points): 42 s on 16 vCPUs (Intel Xeon).", "Our DFT code, DD-RSH-CAM's screened stand-in single point with band energies (20 atoms, 24 k-points, bands at 1 k-point): 69 s on 16 vCPUs (Intel Xeon).", "Its runs, timed or not, include those on the perfect crystal, and any on an element, but not those behind its hull of competing phases."]}}